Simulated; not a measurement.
{"formula": "TlSrPS4", "space_group": "Pnma", "property": "band gap", "method": {"name": "HSE06, without phonons or spin–orbit coupling, but for the values that name the coupling", "program": "dft", "known_error": "In our tests on 150 semiconductors to which it gave 1 to 4 eV, HSE06 missed the measured gap by 0.3 eV on average, and was up to about 1 eV too narrow in ionic ones."}, "notes": ["The change that spin–orbit coupling makes to the gap is from HSE06 made self-consistent with it.", "In our tests on 16 gaps under 4 eV, HSE06 with the coupling was 0.2 eV narrower than measured on average, and it can be 1 eV narrower in an ionic crystal."], "structure": {"cell": {"a": 12.415, "b": 6.585, "c": 8.667}, "sites": [["Tl", "4c", 0.1057, 0.25, 0.1256], ["Sr", "4c", 0.1373, 0.25, 0.6094], ["P", "4c", 0.3486, 0.25, 0.8754], ["S", "4c", 0.432, 0.25, 0.0786], ["S", "4c", 0.4452, 0.25, 0.6853], ["S", "8d", 0.2489, 0.0019, 0.8655]], "relaxed_in": "r²SCAN+rVV10", "starting_structure": "a measured one from the Crystallography Open Database"}, "values": {"band_gap_eV": 2.85, "gap_type": "direct", "valence_top_at": "Γ", "conduction_bottom_at": "Γ", "least_direct_gap_eV": 2.85, "band_gap_with_spin_orbit_eV": 2.73, "least_direct_gap_with_spin_orbit_eV": 2.73}, "ground_state": {"method": "r²SCAN+rVV10", "program": "dft", "energy_above_hull_meV_per_atom": 0, "band_gap_eV": 2.2, "band_gap_with_spin_orbit_eV": 2.09, "magnetic_order": "none"}, "run_times": {"this_property": ["HSE06 single point with band energies (28 atoms, 18 k-points, bands at 6 k-points): 76 s on 32 vCPUs (AMD EPYC).", "HSE06 single point (28 atoms, 8 k-points): 26 s on 32 vCPUs (AMD EPYC).", "HSE06+SOC single point (28 atoms, 8 k-points): 3.4 min on 32 vCPUs (AMD EPYC).", "Together these used 2.7 vCPU-hours."]}}